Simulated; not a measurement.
{"formula": "TaV(PO4)3", "space_group": "R3c", "property": "a calculation that gave no result", "of": {"calculation": "the dielectric response"}, "method": {"name": "the dielectric response, for the crystal as relaxed in r²SCAN+U (U = 1 eV on V)", "program": "dft"}, "notes": ["Perturbation theory here doesn't take r²SCAN+U with spin. So this calculation moves atoms for the vibrations and the Born charges, and takes the electronic permittivity from HSE06, or failing that from PBEsol. It also repeats the whole in PBEsol, for comparison.", "The remaining notes are on the crystal's structure and ground state.", "r²SCAN+U can choose the wrong magnetic order, or give one to a crystal that really has none.", "A U can give moments to a compound with one d electron that really has none, as it does the metal SrVO₃, and VO₂, whose ions really pair."], "caution": "The crystal's structure or ground state is in some doubt; see the notes after the results.", "structure": {"cell": {"a": 8.6, "c": 21.62}, "sites": [["Ta", "6a", 0, 0, -0.0014], ["V", "6a", 0, 0, 0.2181], ["P", "18b", 0.0561, 0.3777, 0.2775], ["O", "18b", 0.0201, 0.1931, 0.5531], ["O", "18b", 0.0357, 0.1933, 0.27], ["O", "18b", 0.1565, 0.4661, 0.6166], ["O", "18b", 0.1657, 0.467, 0.335]], "relaxed_in": "r²SCAN+U (U = 1 eV on V)", "starting_structure": "a guess, made by putting other elements into another crystal's structure, and relaxing or resizing it with learned potentials"}, "ground_state": {"method": "r²SCAN+U", "program": "dft", "energy_above_hull_meV_per_atom": 0, "magnetic_order": "ferromagnetic", "kind_of_order_is_decided_in_this_method": false}, "notes_on_the_results": {"notes": ["With an atom moved, the magnetic atoms' orbitals changed their filling, so the response couldn't be followed.", "The remaining notes are on the crystal's structure and ground state.", "The magnetic order is undecided, since the lowest states are too close to rank with confidence.", "The gap depends on the order: in r²SCAN+U and on the same k-points, another state, with opposed spins and no net moment, has a gap that is 0.15 eV wider."]}, "run_times": {"this_calculation": ["r²SCAN+U single point with Berry-phase polarisation, 24 runs (34 atoms, 5×5×5 k-mesh, spin-polarised): 32 s to 4.1 min each on 16 vCPUs, summing to 75 min."]}}